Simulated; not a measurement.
{"formula": "KYbPS4", "space_group": "Pnma", "property": "relaxed structure and formation energy", "method": {"name": "r²SCAN+rVV10", "program": "our DFT code", "known_error": "On compounds with a large volume per atom in our tests, it missed measured formation enthalpies by 0.06 eV per atom and volumes by 1.7% on average. Its competing phases and elements may have used any of our builds. Put on one zero, their energies agreed within 0.13 meV per atom in nine of ten, but about one magnetic run in fifty ended in another state."}, "notes": ["A learned potential took the relaxation's first steps, and DFT finished it. No distortion of lower symmetry was looked for, except any that an order of spins or orbitals brings, so the crystal may be unstable against one.", "The values with spin–orbit coupling rest on a further run, with no atom moved. All the others leave it out. In our tests on six compounds, our DFT code and VASP differed by 0.01 eV per atom on average in the coupling's effect on the formation energy.", "The hull is built from a list of measured and predicted phases of these elements, in the same method. Most of those were relaxed by a learned potential and then loosely by DFT, which in a few left the potential's cell as it was.", "A label such as S1 counts that element's sites, in the structure's order.", "The formation energy is relative to bcc K, fcc Yb, black P (measured enthalpies usually start from red P or else from white P, which lies higher) and orthorhombic S₈.", "Our list of phases has no other structure of this formula, so none was compared.", "r²SCAN binds trivalent Yb too weakly, by about 0.6 eV for each Yb atom beyond its usual error, and divalent YbCl₂ by 0.4, in our tests against measurement.", "Its two gaps alone don't show whether spin–orbit coupling has inverted the bands.", "With spin–orbit coupling a gap in r²SCAN+rVV10 is usually too narrow, unless the bands are inverted, so it needn't be nearer the real one than the gap without."], "caution": "Some of these results are doubtful; see the notes after them.", "values": {"formation_energy_eV_per_atom": -1.312, "energy_above_hull_meV_per_atom": 11, "cohesive_energy_eV_per_atom": 4.03, "band_gap_eV": 0.27, "gap_is_direct": false, "least_direct_gap_eV": 0.29, "density_g_per_cm3": 3.67, "volume_Å3_per_atom": 24.01, "magnetic_order": "none", "formation_energy_with_spin_orbit_eV_per_atom": -1.301, "band_gap_with_spin_orbit_eV": 0.07, "least_direct_gap_with_spin_orbit_eV": 0.08, "dimensions_of_bonding": 3, "is_polar": false, "nearest_neighbours_Å": {"P–S": 2.04, "Yb–S": 2.81, "K–S": 3.18}, "neighbours": {"K": "8 S at 3.18 to 3.39 Å", "Yb": "8 S (6 at 2.81 to 2.89 and 2 at 3.43 Å) [1 more S at 3.76 Å]", "P": "4 S (2 at 2.04 and 2 at 2.05 Å)", "S1": "1 P at 2.04 Å, 3 Yb (1 at 2.81 and 2 at 3.43 Å) and 1 K at 3.18 Å", "S2": "1 P at 2.04 Å, 1 Yb at 2.82 Å and 3 K (1 at 3.33 and 2 at 3.39 Å)", "S3": "1 P at 2.05 Å, 2 Yb at 2.85 and 2.89 Å and 2 K at 3.34 Å"}, "shortest_distances_of_other_pairs_Å": {"Yb–P": 3.29, "K–P": 3.72}, "lowest_mixture_of_other_formulas": [{"formula": "K2YbP2S7", "space_group": "C2", "share_of_atoms": 0.571, "formation_energy_eV_per_atom": -1.111, "structure_is_by_analogy": true}, {"formula": "Yb3S4", "space_group": "I-43d", "share_of_atoms": 0.167, "formation_energy_eV_per_atom": -2.28, "structure_is_by_analogy": true}, {"formula": "K4P2S6", "space_group": "P2_1/c", "share_of_atoms": 0.143, "formation_energy_eV_per_atom": -1.123, "structure_is_from": "the Materials Project"}, {"formula": "YbPS3", "space_group": "P2_1/c", "share_of_atoms": 0.119, "formation_energy_eV_per_atom": -1.239, "structure_is_by_analogy": true}], "energy_above_that_mixture_meV_per_atom": 11}, "structure": {"cell": {"a": 16.272, "b": 6.533, "c": 6.325}, "sites": [["K", "4c", 0.2154, 0.25, 0.0299], ["Yb", "4c", 0.4762, 0.25, 0.2073], ["P", "4c", 0.4089, 0.25, 0.7161], ["S", "4c", 0.0299, 0.25, 0.87], ["S", "4c", 0.3332, 0.25, 0.4596], ["S", "8d", 0.1124, 0.5006, 0.4061]], "relaxed_in": "r²SCAN+rVV10", "before_relaxation": {"source": "a guess, made by putting other elements into another crystal's structure, and relaxing or resizing it with learned potentials", "space_group": "Pnma", "cell": {"a": 16.653, "b": 6.568, "c": 6.435}, "sites": [["K", "4c", 0.2177, 0.25, 0.0482], ["Yb", "4c", 0.475, 0.25, 0.2103], ["P", "4c", 0.4136, 0.25, 0.7151], ["S", "4c", 0.0312, 0.25, 0.8723], ["S", "4c", 0.3384, 0.25, 0.4647], ["S", "8d", 0.1074, 0.5033, 0.4024]]}}, "notes_on_the_results": {"notes": ["With a gap as narrow as this crystal's, r²SCAN+rVV10 can put the wrong valley lowest, as it does in Ge.", "Through its 8 S, Yb shares edges with 4 Yb and 4 P, and corners with 2 Yb. Through its 4 S, P shares edges with 4 Yb. That count leaves out K.", "No moments survive from a start with parallel spins.", "The band gap is indirect, from Γ to the zone-boundary point k = (0, 0, 0.5). The least direct gap lies at the zone-boundary point k = (0, 0, 0.5). r²SCAN puts ytterbium's filled 4f states too high, so the real gap may be much wider than r²SCAN's. Here k is in the reciprocal axes of the conventional cell."]}, "run_times": {"relaxation_and_ground_state": ["The learned potential PET-MAD, first guess at the structure, which DFT may not use (28 atoms): 23 s on 4 vCPUs (AMD EPYC).", "Our DFT code, r²SCAN+rVV10 single point, 3 runs (28 atoms): from 21 s (64 k-points) to 38 s (60 k-points) on 16 vCPUs (Intel Xeon), summing to 81 s.", "Our DFT code, r²SCAN+rVV10 single point, 2 runs (28 atoms, 18 k-points): 23 s (light settings) and 29 s on 4 vCPUs (Intel Xeon).", "Our DFT code, r²SCAN+rVV10 relaxation (28 atoms, 32 k-points, 7 steps): 25 s on 16 vCPUs (Intel Xeon).", "Our DFT code, r²SCAN+rVV10 single point (28 atoms, 18 k-points, spin-polarised, light settings): 28 s on 16 vCPUs (Intel Xeon).", "Our DFT code, r²SCAN+rVV10 single point with band energies, 2 runs (28 atoms, 32 k-points): 9 s (bands at 16 k-points) and 59 s (bands at 57 k-points) on 16 vCPUs.", "Our DFT code, r²SCAN+rVV10+SOC single point with band energies, 2 runs (28 atoms, 18 k-points): 28 s (bands at 12 k-points) and 37 s (with a search for the band edges over many further k-points) on 16 vCPUs (Intel Xeon).", "Together these used 76 vCPU-minutes."]}}